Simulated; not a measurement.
{"formula": "Y3Mg7Ru", "space_group": "P6_3/mmc", "property": "dilute substitutional solute", "of": {"solute": "Ca"}, "method": {"name": "r²SCAN supercell, relaxed in a fixed cell and corrected for its strain", "program": "dft", "known_error": "In pure non-magnetic metals, plain r²SCAN missed 22 measured heats of solution by 0.13 eV on average and up to 0.5, 32 changes of volume by 0.6 Å³ and up to 3.8, with transition metals' the worst, and 18 bindings with a vacancy by 0.07 eV and up to 0.2, and all three heats at saturation were 0.3 to 0.7 eV too high; no compound was checked."}, "notes": ["One atom of Ca took the place of one of Mg or Y or Ru in a supercell of 66 atoms that repeats every 10.2 Å, and the atoms were relaxed in the fixed cell. Each of five unlike sites was calculated.", "An element's sites are numbered in the order in which the structure lists them."], "values": {"replaces": "Mg", "site": ["Mg", "2c", "1/3", "2/3", 0.25], "heat_of_solution_from_its_element_eV": -0.29, "chemical_potential_of_the_replaced_atom_for_that_heat_from_its_element_eV": -0.08, "heat_of_solution_at_saturation_eV": -0.05, "change_of_volume_Å3_per_solute_atom": 12.1}, "structure": {"cell": {"a": 10.2, "c": 6.056}, "sites": [["Y", "6h", 0.1294, 0.2588, 0.25], ["Mg", "2c", "1/3", "2/3", 0.25], ["Mg", "6g", 0.5, 0, 0], ["Mg", "6h", 0.7736, 0.5472, 0.25], ["Ru", "2a", 0, 0, 0]], "relaxed_in": "r²SCAN", "starting_structure": "a calculated one from the Materials Cloud three-dimensional crystals database, as copied in the data set Massive Atomic Diversity"}, "ground_state": {"method": "r²SCAN", "program": "dft", "energy_above_hull_meV_per_atom": 0, "magnetic_order": "none"}, "notes_on_the_results": {"notes": ["Its heat of solution on Mg1 is −0.29 eV, counted from fcc Ca (space group Fm-3m), so dissolving it gives off heat. That is for the growth of the host that favours the solute most, with a chemical potential, counted from the element at 0 K, of −0.08 eV for Mg, in equilibrium with solid YMg₂ from the Materials Project and solid Y₂Mg₂Ru (structure by analogy). The heat would be 0.28 eV on Y, 0.41 eV on Mg3, 0.67 eV on Mg2 and 2.09 eV on Ru, in the growth that favours each. So those differences needn't be site preferences. The Ca prefers the site of Mg1 to that of Y by 0.78 eV where the host is grown poorest in Mg, the site of Mg1 to that of Y by 0.53 eV where it is poorest in Y, and the site of Mg1 to that of Y by 0.74 eV where it is poorest in Ru. At saturation the heat on Mg1 is −0.05 eV, with chemical potentials, counted from the elements at 0 K, of −0.24 eV for Ca and −0.08 eV for Mg, in equilibrium with solid YMg₂ from the Materials Project, solid Y₂Mg₂Ru (structure by analogy) and solid CaMg₂ from the Materials Project. That heat depends on how stable solid Y₂Mg₂Ru really is, for which only a predicted structure was used. With little or no cost even then, it may dissolve far beyond the dilute limit, or form a compound that isn't listed.", "With the Ca on Mg1, relaxing moves the nearest atoms: 12 Mg by 0.06 Å outwards on average; 3 Y by 0.04 Å outwards. The Ca stays on the site, and as nearest neighbours has 12 Mg at 3.40 to 3.59 Å and 3 Y at 3.64 Å. By the cell's stress and the host's bulk modulus, each atom of Ca would swell the crystal by 12.1 Å³, or 49% of a mean atom's volume. This state has no moments, and no run started with one on the solute.", "On Y the Ca would change the volume by +3.4 Å³, and has 2 Ru at 2.86 Å. On Mg3 it would change the volume by +12.7 Å³, and has 8 Mg at 3.13 to 3.65 Å and 4 Y at 3.53 Å. On Mg2 it would change the volume by +16.4 Å³, and has 8 Mg at 3.13 to 3.42 Å and 4 Y at 3.70 Å. On Ru it would change the volume by +16.7 Å³, and has 2 Ru at 2.99 Å and 6 Y at 3.11 Å.", "No site between the atoms was calculated. Each cell was relaxed again after the Ca had been pushed 0.3 Å off its place, so that no symmetry could hold it. That gained no more than 0.02 eV. A lower form may still have been missed. Zero-point motion and the entropy of vibrations are left out."]}, "run_times": {"this_property": ["Choice of a supercell: 2 s on 16 vCPUs (AMD EPYC).", "r²SCAN single point, 13 runs: from 15 s (22 atoms, 432 k-points) to 3.1 min (66 atoms, 144 k-points) on 16 vCPUs (AMD EPYC), summing to 18 min.", "r²SCAN relaxation in a fixed cell, 15 runs (66 atoms, 18 k-points): from 34 s to 2.0 min (both of those: 5 steps) on 16 vCPUs (AMD EPYC), summing to 18 min.", "Together these used 9.5 vCPU-hours.", "Its runs, timed or not, include those on the perfect crystal, but not any shared ones behind its elements' energies and its competing phases."]}}